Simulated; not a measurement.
{"formula": "C10H10Cl4I2N2O2U", "space_group": "C2/m", "property": "band gap", "method": {"name": "HSE06, without phonons or spin–orbit coupling, but for the values that name the coupling", "program": "dft", "known_error": ""}, "notes": ["The change that spin–orbit coupling makes to the gap is from HSE06 made self-consistent with it.", "Coordinates of k are in the reciprocal axes of the conventional cell."], "structure": {"cell": {"a": 15.883, "b": 8.566, "c": 6.993, "beta": 103.44}, "sites": [["N", "4i", 0.4153, 0, 0.3087], ["H", "4i", 0.445, 0, 0.1932], ["H", "8j", 0.0849, 0.2585, 0.6882], ["H", "8j", 0.1597, 0.2475, 0.4089], ["U", "2a", 0, 0, 0], ["C", "4i", 0.3328, 0, 0.6077], ["C", "8j", 0.1037, 0.3622, 0.6197], ["C", "8j", 0.145, 0.3588, 0.4673], ["O", "4i", 0.0313, 0, 0.7714], ["I", "4i", 0.2634, 0, 0.8262], ["Cl", "4g", 0, 0.3099, 0], ["Cl", "4i", 0.1668, 0, 0.1893]], "relaxed_in": "r²SCAN+rVV10", "starting_structure": "a measured one from the Crystallography Open Database"}, "values": {"band_gap_eV": 3.67, "gap_type": "indirect", "valence_top_at": "zone-boundary point k = (1, 0, 0)", "conduction_bottom_at": "zone-boundary point k = (0, 0, 0.5)", "least_direct_gap_eV": 3.71, "least_direct_gap_at": "zone-boundary point k = (1, 0, 0)", "band_gap_with_spin_orbit_eV": 3.28, "least_direct_gap_with_spin_orbit_eV": 3.32}, "ground_state": {"method": "r²SCAN+rVV10", "program": "dft", "energy_above_hull_meV_per_atom": 202, "band_gap_eV": 2.34, "band_gap_with_spin_orbit_eV": 2.04, "magnetic_order": "none"}, "notes_on_the_results": {"notes": ["A uranyl group also absorbs light from about 2.5 eV (Skrodzki et al., 2018, Sci. Rep. 8, 11629), by an excitation within the group, which a band gap leaves out."]}, "run_times": {"this_property": ["HSE06 single point with band energies (31 atoms, 30 k-points, bands at 6 k-points): 3.1 min on 32 vCPUs (Intel Xeon).", "HSE06 single point with band energies (31 atoms, 8 k-points, bands at 1 k-point): 57 s on 16 vCPUs (Intel Xeon).", "HSE06+SOC single point with band energies (31 atoms, 8 k-points, bands at 1 k-point): 3.3 min on 32 vCPUs (Intel Xeon).", "Together these used 3.7 vCPU-hours."]}}